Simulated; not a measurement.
{"formula": "HgGa4Sb4Te", "space_group": "R3m", "property": "point defect", "of": {"defect": "Si on Ga's site", "site": ["Ga", "3a", 0, 0, 0.3993]}, "method": {"name": "HSE06 supercell at one k-point, with the atoms held where r²SCAN+rVV10 left them after a search in PBEsol, and corrected for its size", "program": "VASP 6.6.1, with our DFT code for the band gap and the permittivities, and pydefect 0.10.1 for the correction"}, "notes": ["A shallow level's depth isn't the hybrid's own, since the model takes its mass and permittivity from the study in r²SCAN.", "The remaining notes are on the crystal's structure and ground state.", "Without spin–orbit coupling, a narrow gap in r²SCAN+rVV10 of a compound of Sb, Te, Hg or Tl can be too wide as well as too narrow.", "With spin–orbit coupling a gap in r²SCAN+rVV10 is usually too narrow, so it needn't be nearer the real one than the gap without."], "caution": "Some of these results are doubtful; see the notes after them.", "structure": {"cell": {"a": 4.352, "c": 54.059}, "sites": [["Hg", "3a", 0, 0, 0], ["Ga", "3a", 0, 0, 0.196], ["Ga", "3a", 0, 0, 0.3993], ["Ga", "3a", 0, 0, 0.594], ["Ga", "3a", 0, 0, 0.7976], ["Sb", "3a", 0, 0, 0.0502], ["Sb", "3a", 0, 0, 0.245], ["Sb", "3a", 0, 0, 0.4483], ["Sb", "3a", 0, 0, 0.8466], ["Te", "3a", 0, 0, 0.6425]], "relaxed_in": "r²SCAN+rVV10", "starting_structure": "a calculated one, made by putting other elements into a structure from the Materials Project or the Crystallography Open Database and relaxing it with the learned potential PET-OMat"}, "values": {"host_band_gap_eV": 0.57, "stable_charges": [1, 0], "transition_levels": [{"charges": "+1/0", "above_valence_band_eV": 0.57, "below_conduction_band_eV": 0.0, "kind": "shallow donor"}]}, "ground_state": {"method": "r²SCAN+rVV10", "program": "our DFT code", "energy_above_hull_meV_per_atom": 15, "magnetic_order": "none"}, "notes_on_the_results": {"notes": ["Charges from +1 to −1 were calculated, in a supercell of 70 atoms whose images lie 11.5 Å apart. There, at one mean-value k-point, away from Γ, VASP relaxed 13 defect structures with PBEsol, and then, with r²SCAN+rVV10, the best at each charge that the defect held. A relaxation stops, often at its first step in the second functional, once it is predicted to gain under 4 meV more in the first or 8 meV in the second, and that gain is counted. One that runs out of steps may have up to 50 meV left. The size correction (after Kumagai and Oba) uses a static permittivity of 15.3 to 15.4 by axis, from our DFT code's perturbation theory with r²SCAN. That functional gives this crystal a direct gap of only 0.22 eV, so the permittivity is a rough one, from a coarse k-mesh that avoids the points of high symmetry. Of three sites it is on the one that is lowest at a charge of +1, by 0.08 and 0.14 eV in PBEsol. Its other charges were started only there, and on another site its levels may differ. Of the four sites that Ga has, only three were calculated.", "VASP then ran HSE06 on two of the defect's structures and on the perfect cell, with the atoms held. Those are the states that were stable in r²SCAN or might become so, and the hybrid hasn't tested any other charge. The valence-band top is the perfect cell's highest level, moved by r²SCAN's step from its k-point to the true top, and the gap of 0.6 eV is HSE06's by our DFT code. Spin–orbit coupling is left out, and may narrow that gap by up to a few tenths of an eV.", "As the Fermi level rises through the gap, the defect's charge goes from +1 to 0. (+1/0) is shallow: no deeper state of its electron was found, and a hydrogen-like model with a calculated band mass of 0.054 free-electron masses binds it by under 0.01 eV. No negative state was found to be stable in the gap.", "Counting from the valence-band top, the study from r²SCAN+rVV10's energies, in the same gap, has (+1/0) shallow, under 0.01 eV from the conduction-band bottom by a hydrogen-like model.", "At a charge of +1, it has 4 Sb at 2.61 to 2.64 Å, where Ga had 4 Sb at 2.65 Å.", "In HSE06 some of the charge is in a band at a charge of 0, so that state is left out.", "At a charge of −1 the extra electrons spread widely from each of the search's usual starting structures that settled in PBEsol, whose conduction band lies too low. So four distorted starting structures were relaxed again at a k-point where that band lies 0.51 eV higher. The lowest structure that kept those electrons localised was relaxed in r²SCAN+rVV10 at the usual k-point, and kept them there too.", "These further numbers aren't settled. A state at a charge of 0 isn't counted, since some of the charge is in a band. If it is counted, then by HSE06's own states, at +1 and 0, (+1/0) lies 0.41 eV inside the conduction band. The energy of so spread an electron depends on the cell. At its one k-point, the perfect crystal's lowest empty level lies 0.65 eV above the conduction-band bottom, and the electron gains up to 0.06 eV by exchange with itself.", "With so narrow a gap in r²SCAN the bands are far from parabolic, so the band mass is rough, and so is a shallow level's depth. Only the nearest neighbours are listed, so longer bonds may be left out."], "on_the_method": {"known_error": "Twenty donors' levels were 0.13 eV from measured ones on average, but the eight deeper than 0.1 eV were 0.3 off and the worst 1.2."}}, "run_times": {"this_property": ["Our DFT code, r²SCAN single point, 2 runs (10 atoms): 8 s (49 k-points) and 14 s (169 k-points) on 4 vCPUs (AMD EPYC).", "Our DFT code, r²SCAN single point with band energies, 3 runs (10 atoms, 100 k-points): from 12 s (bands at 3 k-points) to 18 s (bands at 55 k-points) on 4 vCPUs (AMD EPYC), summing to 47 s.", "Our DFT code, HSE06 single point with band energies, 2 runs (10 atoms, 64 k-points, bands at 3 k-points): 2.3 to 2.4 min each on 16 vCPUs (AMD EPYC).", "Our DFT code, r²SCAN single point with band energies (10 atoms, 100 k-points, bands at 4 k-points): 12 s on 4 vCPUs (Intel Xeon 6975P-C).", "Our DFT code, r²SCAN DFPT permittivity and Born charges with their ground state (10 atoms, 25 k-points): 5.8 min on 4 vCPUs (AMD EPYC 9R45).", "Our DFT code, r²SCAN DFPT Γ-point phonons with their ground state (10 atoms, 25 k-points): 52 min on 4 vCPUs (Intel Xeon 6975P-C).", "pydefect, finite-size charge corrections, 14 runs: 2 to 4 s each on 4 vCPUs, summing to 31 s.", "Its runs, timed or not, include those on the perfect crystal, and the semilocal search for the defect's structures."]}}